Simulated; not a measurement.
{"formula": "KPb2BiCl8", "space_group": "P2/m", "property": "refractive index and optical absorption", "method": {"name": "r²SCAN with spin–orbit coupling, by independent particles, with the shift that would give HSE06's gap without the coupling, and without excitons, local fields or phonons", "program": "dft", "known_error": "In our tests it missed 15 measured gaps of compounds of Tl, Pb or Bi by 0.4 eV on average, mostly too low, and eight refractive indices were 4% too high."}, "notes": ["Each transition is smeared by 0.1 eV, which limits how well an onset is placed.", "If this is a halide perovskite, its gap with the coupling is far too narrow: in our tests by 0.5 eV with germanium, and in static cubic cells by 1.1 to 2.1 with tin and 1.5 with lead.", "The remaining notes are on the crystal's structure and ground state.", "Without spin–orbit coupling, the gap in r²SCAN+rVV10 of a compound of Pb, Bi or Po can be far wider than the real one, as it is in PbTe and Bi₂Te₃.", "With spin–orbit coupling a gap in r²SCAN+rVV10 is usually too narrow, so it needn't be nearer the real one than the gap without."], "values": {"refractive_index_at_long_wavelengths": 2.01, "electronic_permittivity": 4.04, "refractive_index_at_589_nm": 2.12, "refractive_index_at_589_nm_by_polarisation": {"at 35° from c": 2.09, "along b": 2.12, "at 35° from a": 2.17}, "birefringence_at_long_wavelengths": 0.06, "birefringence_at_589_nm": 0.08, "abbe_number": 10, "onset_of_direct_absorption_at_1_per_μm_eV": 3.08, "onset_above_band_gap_eV": 0.37, "onset_of_direct_absorption_at_10_per_μm_eV": 3.22, "direct_absorption_at_589_nm_per_μm": 0, "efficiency_of_an_ideal_solar_cell_0.5_μm_thick_by_direct_absorption_percent": 3.1}, "structure": {"cell": {"a": 6.539, "b": 8.767, "c": 6.617, "beta": 90.36}, "sites": [["K", "1a", 0, 0, 0], ["Pb", "2l", 0.5, 0.247, 0.5], ["Bi", "1b", 0, 0.5, 0], ["Cl", "2m", 0.2604, 0, 0.6249], ["Cl", "2n", 0.2309, 0.5, 0.6568], ["Cl", "4o", 0.2497, 0.2763, 0.1407]], "relaxed_in": "r²SCAN+rVV10", "starting_structure": "a calculated one from the Alexandria database"}, "ground_state": {"method": "r²SCAN+rVV10", "program": "dft", "energy_above_hull_meV_per_atom": 65, "magnetic_order": "none"}, "notes_on_the_results": {"notes": ["Every transition is moved up by 0.50 eV, which without the coupling would make the least direct gap 4.12 eV, as in HSE06. The coupling narrows r²SCAN's least direct gap by 1.03 eV, to 2.59 eV, which the shift makes 3.08 eV. It narrows r²SCAN's band gap by 0.98 eV, and the same change turns the 3.69 eV in HSE06 into 2.71 eV.", "The polarisations' onsets lie close together: their spread, from where one reaches 1 per μm to where all do, is 0.01 eV.", "Up to 10 eV, the mean ε₂, smoothed by 0.1 eV, has peaks of 2.1 at 3.5 eV, 5.3 at 5.0 eV, 4.4 at 5.7 eV and 4.5 at 7.0 eV.", "Sunlight (AM1.5G) offers 3.9 mA/cm² above the band gap of 2.71 eV, of which a film 500 nm thick on a mirror, with no reflection at its front, absorbs 1.4 by direct transitions. With only the radiative loss of a perfect absorber with that gap, a film's efficiency would be 3.1%. With so indirect a gap a real film also absorbs with a phonon's help, as silicon does, and could be far more efficient.", "Without the coupling, by the same functional and shift, absorption would reach 1 per μm at 4.12 eV, which is 0.43 eV above its band gap of 3.69 eV; the index at 589 nm would be 2.03; the Abbe number would be 17.7; a film's efficiency would be 0.0%."]}, "run_times": {"this_property": ["r²SCAN single point, 2 runs (12 atoms): 17 s (36 k-points) and 25 s (96 k-points) on 4 vCPUs (Intel Xeon).", "r²SCAN single point with band energies, 2 runs (12 atoms, 36 k-points): 7 s (bands at 40 k-points) and 10 s (bands at 89 k-points) on 16 vCPUs (Intel Xeon).", "HSE06 single point with band energies (12 atoms, 16 k-points, bands at 7 k-points): 28 s on 16 vCPUs (Intel Xeon).", "r²SCAN+SOC single point with band energies (12 atoms, 36 k-points, with a search for the band edges over many further k-points): 26 s on 16 vCPUs (Intel Xeon).", "r²SCAN+SOC single point with independent-particle optics (12 atoms, 36 k-points, 972-point k-mesh for the optics, 240 bands): 13 min on 16 vCPUs (Intel Xeon).", "r²SCAN single point with independent-particle optics (12 atoms, 36 k-points, 972-point k-mesh for the optics, 120 bands): 83 s on 16 vCPUs (Intel Xeon).", "r²SCAN single point with independent-particle optics (12 atoms, 54 k-points, 120 bands, k·p interpolation between the k-points): 86 s on 4 vCPUs (Intel Xeon).", "Together these used 4.3 vCPU-hours."]}}